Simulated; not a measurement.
{"formula": "VO2", "space_group": "C2/c", "property": "band gap", "method": {"name": "HSE06, without phonons or spin–orbit coupling", "program": "dft", "known_error": "In our tests on seven magnetic oxides of Ti or V, HSE06's gap was 0.9 to 2.2 eV wider than the measured one."}, "notes": ["HSE06 can hold up moments and open a false gap in a compound that is really a metal, as many with one d electron or a mixed valence are.", "Coordinates of k are in the reciprocal axes of the conventional cell.", "The remaining notes are on the crystal's structure and ground state.", "r²SCAN+U can choose the wrong magnetic order, or give one to a crystal that really has none.", "A U can give moments to a compound with one d electron that really has none, as it does the metal SrVO₃, and VO₂, whose ions really pair."], "caution": "The crystal's structure or ground state is in some doubt; see the notes after the results.", "values": {"band_gap_eV": 2.31, "gap_type": "direct", "valence_top_at": "zone-boundary point k = (0, 1, 0)", "conduction_bottom_at": "zone-boundary point k = (0, 1, 0)", "least_direct_gap_eV": 2.31, "sizes_of_the_largest_moments_within_atomic_spheres_μB": {"V": 0.78}}, "measured": ["Measured on VO2 (monoclinic): band gap 0.7 eV (semiconducting phase below 67 C).", "Measured on VO2 (phase not stated): band gap 0.61 eV (semiconducting phase, from analysis of transport data, electrical measurements).", "Measured on VO2 (monoclinic M1, P21/c): optical gap 0.6 eV (insulating phase)."], "structure": {"cell": {"a": 5.517, "b": 8.229, "c": 8.998, "beta": 94.74}, "sites": [["V", "4e", 0, 0.2476, 0.25], ["V", "8f", 0.2442, 0.0624, 0.485], ["O", "8f", 0.0698, 0.0801, 0.1107], ["O", "8f", 0.0889, 0.4232, 0.1098], ["O", "8f", 0.2085, 0.2397, 0.6355]], "relaxed_in": "r²SCAN+U (U = 1 eV on V)", "starting_structure": "a calculated one from the Alexandria database"}, "ground_state": {"method": "r²SCAN+U", "program": "dft", "energy_above_hull_meV_per_atom": 66, "band_gap_eV": 0.76, "magnetic_order": "ferromagnetic"}, "notes_on_the_results": {"notes": ["Both edges belong to the majority spin.", "The remaining notes are on the crystal's structure and ground state.", "The crystal's relaxation began in space group P1 with 18 atoms in the primitive cell, and ended within 0.03 Å of the higher symmetry of space group C2/c.", "The crystal lies 66 meV per atom above another structure of this formula, one from our own calculations in space group P2_1/c.", "Another structure of this formula, a measured one (COD 3000344) in space group P2_1/c, lies 57 meV per atom below the crystal."]}, "run_times": {"this_property": ["HSE06 single point with band energies (18 atoms, 45 k-points, bands at 8 k-points, spin-polarised): 72 s on 16 vCPUs (AMD EPYC)."]}}